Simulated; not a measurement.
{"formula": "SrPd3Ag9", "space_group": "C2/m", "property": "relaxed structure and formation energy", "method": {"name": "r²SCAN", "program": "dft", "known_error": "On alloys and other crystals with few anions or none in our tests, it missed measured formation enthalpies by 0.05 eV per atom and volumes by 1.5% on average. Its competing phases and elements may have used any of our builds. Put on one zero, their energies agreed within 0.13 meV per atom in nine of ten, but about one magnetic run in fifty ended in another state."}, "notes": ["A learned potential took the relaxation's first steps, and DFT finished it. No distortion of lower symmetry was looked for, except any that an order of spins or orbitals brings, so the crystal may be unstable against one.", "The hull is built from a list of measured and predicted phases of these elements, in the same method. Most of those were relaxed by a learned potential and then loosely by DFT, which in a few left the potential's cell as it was.", "In our tests the cohesive energies of 22 transition metals missed by 0.4 eV per atom on average, and a compound carries its elements' errors in proportion.", "The states at the Fermi level are averaged over about 0.1 eV.", "A label such as Pd1 counts that element's sites, in the structure's order.", "The formation energy is relative to fcc Sr (ferromagnetic in r²SCAN, unlike the real metal; the moments lower that metal by about 8 meV per Sr atom), fcc Pd (ferromagnetic in r²SCAN, unlike the real metal; the moments lower that metal by about 10 meV per Pd atom) and fcc Ag.", "Our list of phases has no other structure of this formula, so none was compared."], "structure": {"cell": {"a": 5.472, "b": 13.243, "c": 7.16, "beta": 111.38}, "sites": [["Sr", "2a", 0, 0, 0], ["Pd", "2c", 0, 0, 0.5], ["Pd", "4e", 0.25, 0.25, 0], ["Ag", "2d", 0, 0.5, 0.5], ["Ag", "8j", 0.1102, 0.3886, 0.2213], ["Ag", "8j", 0.1607, 0.1772, 0.3481]], "relaxed_in": "r²SCAN", "before_relaxation": {"source": "a calculated one from the Alexandria database", "space_group": "C2/m", "cell": {"a": 5.558, "b": 13.399, "c": 7.245, "beta": 111.99}, "sites": [["Sr", "2a", 0, 0, 0], ["Pd", "2c", 0, 0, 0.5], ["Pd", "4e", 0.25, 0.25, 0], ["Ag", "2d", 0, 0.5, 0.5], ["Ag", "8j", 0.1111, 0.3889, 0.2203], ["Ag", "8j", 0.1639, 0.1764, 0.3472]]}}, "values": {"formation_energy_eV_per_atom": -0.159, "energy_above_hull_meV_per_atom": 23, "cohesive_energy_eV_per_atom": 3.23, "band_gap_eV": 0.0, "states_at_fermi_level_per_eV_per_atom": 0.3, "unenhanced_sommerfeld_coefficient_mJ_per_K2_per_mol_of_atoms": 0.71, "density_g_per_cm3": 9.47, "volume_Å3_per_atom": 18.58, "magnetic_order": "none", "dimensions_of_bonding": 3, "is_polar": false, "nearest_neighbours_Å": {"Pd–Ag": 2.71, "Ag–Ag": 2.72, "Sr–Ag": 3.3}, "neighbours": {"Sr": "14 Ag at 3.30 to 3.63 Å and 6 Pd at 3.58 Å", "Pd1": "10 Ag (2 at 2.74, 4 at 2.76 and 4 at 2.86 Å) and 2 Sr at 3.58 Å [icosahedron]", "Pd2": "8 Ag at 2.71 to 2.88 Å, 2 Pd at 2.74 Å and 2 Sr at 3.58 Å [icosahedron]", "Ag1": "8 Ag (4 at 2.72 and 4 at 2.94 Å), 2 Pd at 2.74 Å and 2 Sr at 3.63 Å [icosahedron]", "Ag2": "3 Pd (1 at 2.71, 1 at 2.74 and 1 at 2.76 Å), 7 Ag at 2.72 to 3.04 Å and 2 Sr at 3.42 and 3.46 Å [distorted icosahedron]", "Ag3": "9 Ag at 2.80 to 3.35 Å, 3 Pd (1 at 2.85, 1 at 2.86 and 1 at 2.88 Å) and 1 Sr at 3.30 Å"}, "lowest_mixture_of_other_formulas": [{"formula": "SrPd2Ag3", "space_group": "Amm2", "share_of_atoms": 0.462, "formation_energy_eV_per_atom": -0.342, "structure_is_from": "our own calculations"}, {"formula": "PdAg7", "space_group": "Fm-3m", "share_of_atoms": 0.308, "formation_energy_eV_per_atom": -0.039, "structure_is_from": "Alexandria"}, {"formula": "PdAg5", "space_group": "Cmmm", "share_of_atoms": 0.231, "formation_energy_eV_per_atom": -0.052, "structure_is_from": "Alexandria"}], "energy_above_that_mixture_meV_per_atom": 23}, "notes_on_the_results": {"notes": ["No lower state came from starting with parallel spins."]}, "run_times": {"relaxation_and_ground_state": ["The learned potential PET-MAD, first guess at the structure, which DFT may not use (13 atoms): 16 s on 4 vCPUs (AMD EPYC).", "r²SCAN single point, 2 runs (13 atoms): 25 s (160 k-points, light settings) and 37 s (48 k-points, spin-polarised) on 4 vCPUs (Intel Xeon).", "r²SCAN single point, 3 runs (13 atoms): from 14 s (160 k-points, spin-polarised, light settings) to 19 s (420 k-points) on 16 vCPUs, summing to 48 s.", "r²SCAN relaxation, 2 runs (13 atoms, 4 steps): 32 s (420 k-points) and 34 s (192 k-points) on 16 vCPUs (Intel Xeon).", "r²SCAN single point with band energies (13 atoms, 240 k-points, bands at 294 k-points): 38 s on 16 vCPUs (Intel Xeon).", "Together these used 46 vCPU-minutes."]}}